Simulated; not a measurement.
{"formula": "La2PdAg2", "space_group": "Amm2", "property": "plasma frequency and Fermi velocity", "method": {"name": "r²SCAN", "program": "The DFT code and BoltzTraP2 26.3.1", "known_error": "In our tests on 28 metals, its plasma frequencies missed the measured ones by 13% in the median and were mostly too high, most of all in the magnets Fe and FeSn, at 1.7 and 2.6 times the measured."}, "notes": ["BoltzTraP2 interpolated the bands from 675 irreducible k-points. The sums over the Fermi surface are at 300 K, without spin–orbit coupling. The plasma frequency is Drude's, unscreened. All electrons are taken to have one mean free path λ, which isn't calculated. Correlations that make electrons heavier are left out."], "values": {"plasma_frequency_eV": 3.44, "rms_fermi_velocity_1e5_m_per_s": 4.47, "resistivity_times_mean_free_path_1e-16_ohm_m2": 19.6, "lowest_plasma_frequency_eV": 2.91, "highest_plasma_frequency_eV": 3.83, "resistivity_times_mean_free_path_along_best_axis_1e-16_ohm_m2": 15.9, "resistivity_times_mean_free_path_along_worst_axis_1e-16_ohm_m2": 25.4}, "structure": {"cell": {"a": 3.925, "b": 4.25, "c": 15.155}, "sites": [["La", "2a", 0, 0, 0], ["La", "2a", 0, 0, 0.2484], ["Pd", "2b", 0.5, 0, 0.4393], ["Ag", "2b", 0.5, 0, 0.6283], ["Ag", "2b", 0.5, 0, 0.8223]], "relaxed_in": "r²SCAN", "starting_structure": "a calculated one from the Alexandria database"}, "ground_state": {"method": "r²SCAN", "program": "dft", "energy_above_hull_meV_per_atom": 53, "magnetic_order": "none"}, "notes_on_the_results": {"notes": ["The plasma frequency is 3.83 eV along b, 3.52 along a and 2.91 along c, with a root mean square of 3.44. On their own k-mesh, these sums have 0.57 states per eV and atom at the Fermi level.", "The resistivity times λ is 15.9 × 10⁻¹⁶ Ω m² along b, 19.7 along a and 25.4 along c, with a harmonic mean of 19.6."]}, "run_times": {"this_property": ["r²SCAN single point with band energies, 2 runs (5 atoms, 384 k-points): 21 s (bands at 110 k-points) and 36 s (bands at 290 k-points) on 4 vCPUs (AMD EPYC).", "r²SCAN single point with band energies, 3 runs (5 atoms, 384 k-points): from 14 s (bands at 320 k-points) to 18 s (bands at 675 k-points) on 16 vCPUs (AMD EPYC), summing to 46 s.", "BoltzTraP2, band interpolation and Boltzmann transport, 3 runs (5 atoms, 5 bands): from 5 s (110 irreducible k-points) to 5 s (675 irreducible k-points) on 4 vCPUs (Intel Xeon), summing to 15 s.", "Together these used 17 vCPU-minutes."]}}